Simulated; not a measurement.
{"material": "P6/mmm HfB₂(10-11) on Pm-3m Ni₃Ge(110)", "family": "joints between two conductors", "design": {"substrate": "Ni3Ge", "film": "HfB2", "fit": 1}, "method": "One abrupt interface between two stoichiometric slabs in vacuum, at 0 K, with the film strained to the substrate. Indices are on the axes of each space group's standard setting. Each crystal was relaxed beforehand in r²SCAN+rVV10 in VASP. The learned potential PET-MAD ranked its faces and endings, and with D3 chose the arrangement, and but for magnetic metals and some other magnets set the film's thinning and inner displacements and each slab's far face, which DFT holds as they are. r²SCAN+rVV10 in our DFT code (PAW, 480 eV, dipole correction) relaxed up to 6 Å on each side of the interface, and the same atoms of each slab alone, for up to three pairs of endings. The values are those of the pair with the highest work of separation less the cost of its two cuts, which is the potential's less what the bare slabs gain in DFT.", "check_against_measurements": {"summary": "The works were compared with published values for 30 pairs. The 6 pairs of solid elements, whose values rest on estimated surface energies, were 0.27 J/m² off (root mean square), but the 24 of a metal on a carbide, nitride or boride, mostly measured as liquid drops and then raised by 28% (the median by which the solid metals' calculated surface energies exceed their liquids' measured surface tensions), were 1.3 J/m² too high on average, and their differences hardly beat predicting none (1.15 against 1.26 J/m²). The work functions of 41 faces, nearly all of elements, were 0.31 eV off, and 0.11 eV too low on average. Works between other compounds, and the distance, are unchecked. About a fifth of the library was added after this comparison: most of its magnets, ordered alloys and semimetals, every crystal of over 24 atoms, and those with Pr, Nd or a noble gas.", "properties": {"work of separation": {"bar": "missed, with an error in a change of 1.18 J/m², against a bar of 0.45 and 1.44 for predicting no change", "least_change_taken_as_resolved": "1.45 J/m²"}, "contact potential": {"bar": "missed, with an error in a change of 0.41 eV, against a bar of 0.30 and 0.82 for predicting no change", "least_change_taken_as_resolved": "0.45 eV"}}}, "warnings": ["Nothing tests how far the two crystals would react in time, or whether this interface could be grown. Other faces, endings or oxygen contents can give very different values."], "caution": "Some of these results are doubtful; see the notes after them.", "substrate": {"formula": "Ni3Ge", "space_group": "Pm-3m", "lattice_lengths_A": [3.523, 3.523, 3.523], "face": "(110)", "cells_in_the_ending": 1, "outer_planes_before_relaxing": "Ni₂, NiGe at 1.2 Å, Ni₂ at 2.5 Å", "on_the_relaxed_bare_face": "each element's outermost atom lies at a depth of 0.0 Å for Ni and 1.0 Å for Ge", "bare_work_function_eV": 4.4}, "film": {"formula": "HfB2", "space_group": "P6/mmm", "lattice_lengths_A": [3.133, 3.133, 3.475], "face": "(10-11)", "cells_in_the_ending": 1, "outer_planes_before_relaxing": "B, Hf at 0.4 Å, B at 0.7 Å, B at 2.1 Å", "on_the_relaxed_bare_face": "each element's outermost atom lies at a depth of 0.0 Å for B and 0.2 Å for Hf", "note": "The lattice lengths are the unstrained crystal's, and the bare levels the strained film's.", "bare_work_function_eV": 4.32}, "fit": "4 cells of HfB₂(10-11) on 3 of Ni₃Ge(110), with [1-210] along [1-11], in 52.7 Å² and 132 atoms; the film is strained by −2.1% and −2.6% in the plane and +0.5% along its normal", "values": {"work_of_separation_J_per_m2": 4.8, "shortest_distance_across_A": 2.0, "contact_potential_eV": -0.08}, "standard_errors": {}, "definitions": {"work_of_separation_J_per_m2": "The energy to part the interface into two relaxed slabs, with the film still strained.", "shortest_distance_across_A": "The shortest distance between an atom of the substrate and one of the film.", "contact_potential_eV": "The film's work function less the substrate's, on the bare faces that join."}, "search": ["the learned potential PET-MAD, with D3's dispersion, relaxed 32 placings of 2 pairs of endings, and has a work of separation of 5.25 J/m² for this one", "Ni₃Ge ends, before relaxing and in one cell of its face, in Ni₂, NiGe at 1.2 Å, Ni₂ at 2.5 Å", "HfB₂ ends, before relaxing and in one cell of its face, in B, Hf at 0.4 Å, B at 0.7 Å, B at 2.1 Å"], "other_endings": ["in the same DFT with Ni₃Ge ending in NiGe, Ni₂ at 1.2 Å, NiGe at 2.5 Å, which ranks 1.60 J/m² behind: contact potential −0.36 eV and work of separation 3.21 J/m², with a bare work function of 4.69 eV for Ni₃Ge and B–Ni nearest across (its joined cell's furthest atom, of Ni, moved 1.27 Å; less sure, for a rearranged joined cell)"], "bonding": "shortest distance across 2.00 Å (B–Ni, the film's atom first); contacts within 1.17 times their covalent radii and 0.7 Å of both atoms' shortest: B–Ni 28.5 per nm² at 2.00–2.31 Å, Hf–Ni 17.1 per nm² at 2.58–3.09 Å, Hf–Ge 1.9 per nm² at 3.07 Å", "structure": {"cell_A": [[3.523, 4.982, 0.0], [-7.046, 4.982, 0.0], [0.0, 0.0, 38.4]], "symbols": "Ni Ge Ni Ni Ni Ge Ni Ni Ni Ge Ni Ni Ni Ge Ni Ni Ni Ge Ni Ni Ni Ge Ni Ni Ni Ge Ni Ni Ni Ge Ni Ni Ni Ge Ni Ni Ni Ge Ni Ni Ni Ge Ni Ni Ni Ge Ni Ni Ni Ge Ni Ni Ni Ge Ni Ni Ni Ge Ni Ni B Hf B B Hf B B Hf B B Hf B B Hf B B Hf B B Hf B B Hf B B Hf B B Hf B B Hf B B Hf B B Hf B B Hf B B Hf B B Hf B B Hf B B Hf B B Hf B B Hf B B Hf B B Hf B B Hf B B Hf B", "substrate_atoms": 60, "positions_from_the_learned_potential_A": [[-3.52, 4.99, 7.22], [-3.52, 7.48, 7.2], [-1.76, 8.71, 8.33], [-1.76, 6.24, 8.33], [-3.52, 7.48, 9.63], [-3.52, 4.98, 9.62], [-1.76, 6.23, 10.85], [-5.28, 3.74, 10.85], [-3.52, 4.98, 12.09], [-3.52, 7.47, 12.09], [-5.25, 3.73, 13.34], [-1.8, 6.21, 13.4], [-3.51, 7.57, 14.57], [-3.53, 4.93, 14.62], [-2.13, 6.21, 16.04], [-5.17, 3.75, 15.86], [-4.18, 5.26, 17.81], [-3.9, 7.5, 17.13], [-2.02, 8.12, 18.13], [-1.76, 5.59, 18.54], [0.0, 0.0, 7.22], [0.0, 2.49, 7.2], [1.76, 3.73, 8.33], [-5.28, 6.24, 8.33], [0.0, 2.49, 9.63], [-7.05, 4.98, 9.62], [-5.28, 6.23, 10.85], [1.76, 3.74, 10.85], [0.0, 0.0, 12.09], [0.0, 2.49, 12.09], [1.78, 3.76, 13.31], [-5.26, 6.24, 13.31], [0.01, 2.54, 14.47], [-7.01, 4.99, 14.54], [-5.22, 6.28, 15.73], [1.7, 3.84, 15.82], [-6.85, 5.13, 16.91], [-0.15, 2.69, 16.72], [2.72, 4.25, 18.72], [1.06, 1.93, 18.58], [0.0, 4.99, 7.22], [-3.52, 2.49, 7.2], [-1.76, 3.73, 8.33], [-1.76, 1.26, 8.33], [-3.52, 2.49, 9.63], [0.0, 4.98, 9.62], [1.76, 6.23, 10.85], [-1.76, 3.74, 10.85], [0.0, 4.98, 12.09], [0.0, 7.47, 12.09], [-1.82, 3.75, 13.42], [-1.77, 1.27, 13.31], [-0.05, 7.39, 14.66], [-0.02, 4.99, 14.52], [-1.75, 1.25, 15.75], [-2.32, 3.72, 16.5], [0.44, 4.48, 18.02], [-0.15, 6.66, 17.08], [-3.24, 3.24, 18.71], [-1.5, 1.55, 18.16], [-0.27, 0.95, 31.2], [-3.18, 8.62, 30.93], [1.88, 5.04, 30.68], [0.97, 5.69, 29.15], [-0.15, 0.87, 28.78], [-3.02, 8.5, 28.47], [-3.91, 9.13, 27.01], [1.15, 5.56, 26.66], [0.05, 0.73, 26.31], [-0.84, 1.36, 24.88], [-3.7, 8.99, 24.52], [1.37, 5.4, 24.17], [-5.69, 4.78, 22.74], [-0.63, 1.21, 22.38], [-3.48, 8.83, 22.04], [2.64, 4.49, 20.69], [-5.51, 4.67, 20.2], [-0.46, 1.06, 19.89], [-2.91, 4.69, 31.2], [-2.3, 2.39, 30.93], [-4.28, 3.79, 30.68], [-5.2, 4.44, 29.15], [-2.79, 4.61, 28.78], [-2.14, 2.28, 28.47], [-3.03, 2.91, 27.01], [-5.01, 4.31, 26.66], [-2.59, 4.46, 26.31], [-3.48, 5.09, 24.88], [-2.82, 2.76, 24.52], [-4.8, 4.16, 24.17], [-1.28, 3.54, 22.74], [-3.27, 4.95, 22.38], [-2.6, 2.61, 22.04], [-3.52, 3.26, 20.68], [-1.09, 3.42, 20.19], [-3.1, 4.84, 19.94], [1.5, 3.44, 31.2], [-4.94, 6.13, 30.93], [0.12, 2.55, 30.68], [-0.8, 3.2, 29.15], [1.61, 3.36, 28.78], [-4.78, 6.01, 28.47], [-5.67, 6.64, 27.01], [-0.61, 3.07, 26.66], [1.82, 3.22, 26.31], [0.92, 3.85, 24.88], [-5.46, 6.49, 24.52], [-0.4, 2.91, 24.17], [-3.92, 7.27, 22.74], [1.13, 3.7, 22.39], [-5.25, 6.34, 22.03], [0.88, 2.0, 20.63], [-3.74, 7.14, 20.21], [1.28, 3.57, 19.93], [-1.15, 7.18, 31.2], [-0.54, 4.89, 30.93], [-2.52, 6.28, 30.68], [-3.44, 6.93, 29.15], [-1.03, 7.1, 28.78], [-0.38, 4.77, 28.47], [-1.27, 5.4, 27.01], [-3.25, 6.8, 26.66], [-0.83, 6.95, 26.31], [-1.72, 7.58, 24.88], [-1.06, 5.25, 24.52], [-3.04, 6.65, 24.17], [0.48, 6.03, 22.75], [-1.51, 7.44, 22.38], [-0.84, 5.09, 22.03], [-1.75, 5.75, 20.62], [0.64, 5.91, 20.26], [-1.32, 7.32, 19.91]], "relaxed_positions_A": [[-3.52, 4.99, 7.22], [-3.52, 7.48, 7.2], [-1.76, 8.71, 8.33], [-1.76, 6.24, 8.33], [-3.52, 7.48, 9.63], [-3.52, 4.98, 9.62], [-1.76, 6.23, 10.85], [-5.28, 3.74, 10.85], [-3.52, 4.98, 12.09], [-3.52, 7.47, 12.09], [-5.25, 3.73, 13.34], [-1.8, 6.21, 13.41], [-3.5, 7.57, 14.58], [-3.51, 4.93, 14.62], [-2.14, 6.23, 16.06], [-5.18, 3.75, 15.87], [-4.23, 5.25, 17.8], [-3.94, 7.51, 17.17], [-2.04, 8.11, 18.13], [-1.83, 5.56, 18.53], [0.0, 0.0, 7.22], [0.0, 2.49, 7.2], [1.76, 3.73, 8.33], [-5.28, 6.24, 8.33], [0.0, 2.49, 9.63], [-7.05, 4.98, 9.62], [-5.28, 6.23, 10.85], [1.76, 3.74, 10.85], [0.0, 0.0, 12.09], [0.0, 2.49, 12.09], [1.78, 3.76, 13.31], [-5.25, 6.23, 13.31], [0.02, 2.54, 14.48], [-7.0, 4.99, 14.55], [-5.21, 6.27, 15.72], [1.69, 3.83, 15.82], [-6.84, 5.14, 16.94], [-0.17, 2.71, 16.73], [2.71, 4.26, 18.72], [1.02, 1.95, 18.61], [0.0, 4.99, 7.22], [-3.52, 2.49, 7.2], [-1.76, 3.73, 8.33], [-1.76, 1.26, 8.33], [-3.52, 2.49, 9.63], [0.0, 4.98, 9.62], [1.76, 6.23, 10.85], [-1.76, 3.74, 10.85], [0.0, 4.98, 12.09], [0.0, 7.47, 12.09], [-1.82, 3.74, 13.42], [-1.76, 1.27, 13.31], [-0.05, 7.39, 14.68], [-0.01, 4.99, 14.51], [-1.75, 1.26, 15.75], [-2.34, 3.73, 16.52], [0.43, 4.48, 18.04], [-0.15, 6.65, 17.11], [-3.26, 3.26, 18.72], [-1.51, 1.55, 18.16], [-0.26, 0.94, 31.25], [-3.18, 8.61, 30.98], [1.89, 5.03, 30.74], [0.97, 5.68, 29.21], [-0.14, 0.86, 28.83], [-3.02, 8.49, 28.52], [-3.9, 9.12, 27.07], [1.16, 5.55, 26.71], [0.06, 0.71, 26.36], [-0.83, 1.34, 24.93], [-3.7, 8.97, 24.57], [1.36, 5.4, 24.22], [-5.69, 4.78, 22.77], [-0.64, 1.21, 22.41], [-3.5, 8.83, 22.06], [2.62, 4.5, 20.71], [-5.52, 4.67, 20.21], [-0.48, 1.07, 19.92], [-2.9, 4.68, 31.25], [-2.3, 2.38, 30.98], [-4.28, 3.78, 30.74], [-5.2, 4.43, 29.21], [-2.79, 4.59, 28.83], [-2.13, 2.26, 28.52], [-3.02, 2.89, 27.07], [-5.01, 4.3, 26.71], [-2.58, 4.45, 26.36], [-3.48, 5.08, 24.93], [-2.82, 2.75, 24.57], [-4.81, 4.15, 24.22], [-1.29, 3.54, 22.77], [-3.28, 4.95, 22.41], [-2.62, 2.61, 22.07], [-3.54, 3.26, 20.7], [-1.11, 3.42, 20.2], [-3.12, 4.84, 19.97], [1.5, 3.43, 31.25], [-4.94, 6.12, 30.98], [0.13, 2.54, 30.74], [-0.79, 3.18, 29.21], [1.62, 3.35, 28.83], [-4.78, 6.0, 28.52], [-5.67, 6.63, 27.07], [-0.61, 3.05, 26.71], [1.82, 3.21, 26.36], [0.93, 3.84, 24.93], [-5.46, 6.48, 24.57], [-0.4, 2.91, 24.22], [-3.94, 7.27, 22.77], [1.12, 3.69, 22.41], [-5.27, 6.34, 22.06], [0.86, 2.0, 20.67], [-3.76, 7.14, 20.21], [1.27, 3.57, 19.96], [-1.14, 7.17, 31.25], [-0.53, 4.87, 30.98], [-2.52, 6.27, 30.74], [-3.43, 6.92, 29.21], [-1.02, 7.08, 28.83], [-0.37, 4.76, 28.52], [-1.26, 5.39, 27.07], [-3.25, 6.79, 26.71], [-0.82, 6.94, 26.36], [-1.71, 7.57, 24.93], [-1.06, 5.24, 24.57], [-3.05, 6.64, 24.21], [0.47, 6.03, 22.78], [-1.52, 7.44, 22.4], [-0.86, 5.1, 22.06], [-1.77, 5.76, 20.64], [0.62, 5.91, 20.27], [-1.34, 7.32, 19.93]], "largest_force_eV_per_A": 0.014}, "notes_on_the_results": {"warnings": ["The joined cell has rearranged, moving an atom of Ni in Ni₃Ge by 1.6 Å, and another search could end elsewhere."]}, "run_times": ["structure search with the learned potential PET-MAD and D3 (132 atoms): 265 s on 16 vCPUs (AMD EPYC).", "r²SCAN+rVV10 relaxation of a slab in our DFT code, 5 runs (60 to 132 atoms): 27 to 438 s each on 16 vCPUs (AMD EPYC).", "r²SCAN+rVV10 single point of a slab in our DFT code, 5 runs (60 to 132 atoms): 76 to 520 s each on 16 vCPUs (AMD EPYC, Intel Xeon)."]}